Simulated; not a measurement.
{"formula": "Y4Au5Zn3", "space_group": "Pm", "property": "electric field gradients and quadrupole couplings", "method": {"name": "r²SCAN", "program": "dft", "known_error": "These runs use's own PAW data, which differ from the ground state's."}, "notes": ["The gradients are for atoms at rest. Vzz is the tensor's principal value of largest size. A coupling is the size of eQVzz/h, for the isotope's tabulated quadrupole moment Q (Stone, IAEA, INDC(NDS)-0833, 2021). A site's number counts its element's sites in the structure's order.", "Spin–orbit coupling is left out, which can move the gradients at and beside Au. In our tests it moved some heavy elements' by next to nothing, and Bi's in Bi₂Se₃ by over half."], "values": {"sites": {"Y1": {"Vzz_1e21_V_per_m2": -0.77, "asymmetry": 0.12}, "Y2": {"Vzz_1e21_V_per_m2": 1.4, "asymmetry": 0.12}, "Y3": {"Vzz_1e21_V_per_m2": 1.98, "asymmetry": 0.72}, "Y4": {"Vzz_1e21_V_per_m2": -0.92, "asymmetry": 0.46}, "Au1": {"Vzz_1e21_V_per_m2": 33.4, "asymmetry": 0.22, "Vzz_axis": "towards a neighbouring Zn", "isotope": "197Au", "quadrupole_coupling_size_MHz": 442, "highest_NQR_line_MHz": 223}, "Au2": {"Vzz_1e21_V_per_m2": 30.1, "asymmetry": 0.29, "Vzz_axis": "towards a neighbouring Au", "isotope": "197Au", "quadrupole_coupling_size_MHz": 398, "highest_NQR_line_MHz": 201}, "Au3": {"Vzz_1e21_V_per_m2": 36.3, "asymmetry": 0.2, "Vzz_axis": "at 89° to its shortest bond (to Zn)", "isotope": "197Au", "quadrupole_coupling_size_MHz": 480, "highest_NQR_line_MHz": 242}, "Au4": {"Vzz_1e21_V_per_m2": 29.3, "asymmetry": 0.11, "Vzz_axis": "at 88° to its shortest bond (to Zn)", "isotope": "197Au", "quadrupole_coupling_size_MHz": 387, "highest_NQR_line_MHz": 194}, "Au5": {"Vzz_1e21_V_per_m2": 30.5, "asymmetry": 0.22, "Vzz_axis": "towards a neighbouring Zn", "isotope": "197Au", "quadrupole_coupling_size_MHz": 403, "highest_NQR_line_MHz": 203}, "Zn1": {"Vzz_1e21_V_per_m2": 7.31, "asymmetry": 0.02, "isotope": "67Zn", "quadrupole_coupling_size_MHz": 21.6, "highest_NQR_line_MHz": 6.47}, "Zn2": {"Vzz_1e21_V_per_m2": 7.76, "asymmetry": 0.16, "isotope": "67Zn", "quadrupole_coupling_size_MHz": 22.9, "highest_NQR_line_MHz": 6.83}, "Zn3": {"Vzz_1e21_V_per_m2": 7.63, "asymmetry": 0.05, "isotope": "67Zn", "quadrupole_coupling_size_MHz": 22.5, "highest_NQR_line_MHz": 6.75}}}, "structure": {"cell": {"a": 6.9, "b": 4.545, "c": 7.882, "beta": 89.95}, "sites": [["Y", "1a", 0, 0, 0], ["Y", "1a", 0.5008, 0, 0.9264], ["Y", "1b", 0.0131, 0.5, 0.4184], ["Y", "1b", 0.5084, 0.5, 0.4938], ["Au", "1a", 0.2192, 0, 0.6399], ["Au", "1a", 0.2936, 0, 0.2976], ["Au", "1a", 0.7343, 0, 0.2995], ["Au", "1b", 0.2839, 0.5, 0.1006], ["Au", "1b", 0.7788, 0.5, 0.798], ["Zn", "1a", 0.8071, 0, 0.6309], ["Zn", "1b", 0.1894, 0.5, 0.785], ["Zn", "1b", 0.7037, 0.5, 0.1291]], "relaxed_in": "r²SCAN", "starting_structure": "a guess, made by putting other elements into another crystal's structure, and relaxing or resizing it with learned potentials"}, "ground_state": {"method": "r²SCAN", "program": "dft", "energy_above_hull_meV_per_atom": 15, "magnetic_order": "none"}, "notes_on_the_results": {"notes": ["By Löwdin's projections in the DFT code, Au1's d orbitals hold 9.64 electrons, and dxy + dx²−y² − (dxz + dyz)/2 − dz² is −0.02, with z along the axis of Vzz; Au3's d orbitals hold 9.63 electrons, and dxy + dx²−y² − (dxz + dyz)/2 − dz² is −0.02, with z along the axis of Vzz; Au5's d orbitals hold 9.64 electrons, and dxy + dx²−y² − (dxz + dyz)/2 − dz² is −0.02, with z along the axis of Vzz. These counts move charge from anions to cations, so they compare only between sites with like neighbours, and to about 0.03 electron. A positive imbalance makes Vzz more positive, but uneven p orbitals, which aren't counted, often outweigh it.", "The gradient at Au1, Au2, Au3, Au4 and Au5 is less sure than the known error says. Those of linear gold(I) were 11 to 38% too small, and those of square-planar gold(III) up to 1.9 mm/s off, most of all where the measured one is near zero.", "At Y1, Y2, Y3, Y4, Zn1, Zn2 and Zn3, a coarser mesh of k-points may change the gradient by up to a quarter, or by 0.04 × 10²¹ V/m² where it is small."]}, "run_times": {"this_property": ["r²SCAN single point with electric field gradients (12 atoms, 720 k-points): 6.4 min on 4 vCPUs (Intel Xeon).", "r²SCAN single point with electric field gradients on a coarser k-mesh as a check (12 atoms, 360 k-points): 1.9 min on 4 vCPUs (Intel Xeon).", "r²SCAN single point (12 atoms, 360 k-points): 34 s on 16 vCPUs (AMD EPYC).", "Together these used 43 vCPU-minutes."]}}